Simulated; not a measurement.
{"formula": "BaMgZnGa", "space_group": "R3m", "property": "orbital make-up of the electronic states", "method": {"name": "r²SCAN, with Löwdin's projections of the states", "program": "our DFT code", "known_error": "In our tests on 61 crystals, our DFT code and VASP agreed within 0.05 eV on a centre and 1 point on a share nine times in ten, but another choice of orbitals often changes a share by 10 to 60% of itself, and typically moves a centre by 0.1 eV, or by 0.3 for an early metal's d and 0.7 for a metal's p."}, "notes": ["Our DFT code projects the states on free atoms' orbitals, made orthogonal by Löwdin's method, and our own script averages over energy, so counts and shares are approximate.", "A shell's centre is the mean energy of the middle 80% of its filled states, over all its element's atoms, and its marks are the means around their 10% and 90% points. Its count includes its share of the bonds, so a formally empty shell has one too.", "In our tests against measurement (in arXiv:1505.05245 and arXiv:2007.11150), r²SCAN put the d states of Zn and Cd 1.6 to 3.2 eV too high.", "Energies are from the Fermi level, and states are counted down to −17 eV. A shell may have gaps between its marks, so its centre is a mean and needn't be a level. Weight in a distant band can pull a mark far out, and the centre too.", "Densities of states are of both spins, and are converged to about 5%, except beside narrow peaks and in dips. Those at the Fermi level are averaged over about 0.1 eV, so beside a steep edge they take in its tail.", "The rest of the states lies in shells that aren't named, such as most elements' outer s, or in no orbital, as between the atoms. Most metals' empty p shells aren't projected on, so their neighbours' counts and shares take in part of that weight.", "The empty d shell of Ba is projected on for the shares, and not for the counts.", "The d shell of Ba is wide enough to take in part of the neighbours' states, so its weight at the Fermi level can be too high.", "These states are calculated without spin–orbit coupling, which would split Ba 5p."], "caution": "The crystal's structure or ground state is in some doubt; see the notes after the results.", "values": {"filled_shells": {"Ba 5p": {"electrons_per_atom": 6.0, "centre_eV": -14.01, "lower_mark_eV": -14.2, "upper_mark_eV": -13.9}, "Zn 3d": {"electrons_per_atom": 10.0, "centre_eV": -7.42, "lower_mark_eV": -7.6, "upper_mark_eV": -7.3}, "Ga 4s": {"electrons_per_atom": 1.7, "centre_eV": -6.04, "lower_mark_eV": -7.9, "upper_mark_eV": -2.8}, "Ga 4p": {"electrons_per_atom": 3.5, "centre_eV": -1.85, "lower_mark_eV": -5.1, "upper_mark_eV": -0.3}}, "states_at_the_fermi_level_per_eV_per_atom": 0.66, "mean_states_per_eV_per_atom_in_ranges_from_the_fermi_level": {"−1.5 to 0 eV": 0.54, "−0.3 to 0 eV": 0.7, "0 to 0.3 eV": 0.63, "0 to 1.5 eV": 0.51}, "shares_at_the_fermi_level_percent": {"Ba 5d": 41, "Ga 4p": 32, "Ga 4s": 1, "the rest": 26}, "states_at_the_fermi_level_per_eV_per_atom_of_its_element": {"Ba 5d": 1.08, "Zn 3d": 0.008, "Ga 4s": 0.027, "Ga 4p": 0.83}}, "structure": {"cell": {"a": 4.626, "c": 18.031}, "sites": [["Ba", "3a", 0, 0, 0], ["Mg", "3a", 0, 0, 0.4995], ["Zn", "3a", 0, 0, 0.1951], ["Ga", "3a", 0, 0, 0.7979]], "relaxed_in": "r²SCAN", "starting_structure": "a calculated one from the Alexandria database"}, "ground_state": {"method": "r²SCAN", "program": "our DFT code", "energy_above_hull_meV_per_atom": 94, "magnetic_order": "ferromagnetic", "kind_of_order_is_decided_in_this_method": false}, "notes_on_the_results": {"notes": ["Within 1.5 eV of the Fermi level the density of states, per eV and atom and averaged over about 0.1 eV, is highest (0.71) at −1.05 eV. It stays above half of that from −1.53 to −0.63 eV, which reaches beyond those 1.5 eV. Within 1.5 eV of the Fermi level it is lowest (0.33) at the upper end of that range.", "The remaining notes are on the crystal's structure and ground state.", "The magnetic order is undecided, since no order with opposed spins was tried. DFT often gives a metal weak moments that the real one lacks, so this one's may not be real."]}, "run_times": {"this_property": ["Our DFT code, r²SCAN single point with density of states, 2 runs (4 atoms, 9×9×9 k-mesh, 17×17×17 k-mesh for the density of states, spin-polarised): 36 to 78 s each on 16 vCPUs.", "Of these, the runs added for the analysis of the shells (methods run: r²SCAN) used 9.6 vCPU-minutes.", "Of these, the runs added for the analysis of the Fermi level (methods run: r²SCAN) used 21 vCPU-minutes.", "A calculation may also rest on runs that weren't added for it."]}}